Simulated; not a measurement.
{"formula": "FeAlIrO6", "space_group": "P-31c", "property": "magnetic ground state among collinear orders", "method": {"name": "r²SCAN+U (U = 2.5 eV on Fe)", "program": "dft", "known_error": "On oxides and halides with a U in our tests, it told rightly whether a magnet has a net moment or is an antiferromagnet in 158 of 184, missed measured ordered moments by 0.3 μB on average, and gave an order to 10 of 11 that really have none. Its competing phases and elements may have used any of our builds. Put on one zero, their energies agreed within 0.13 meV per atom in nine of ten, but about one magnetic run in fifty ended in another state."}, "notes": ["The moments are spins alone, and a site's is that within a sphere whose radius is about 0.4 of its atom's shortest bond. That holds only a third to three quarters of a 4d or 5d ion's spin.", "The values with spin–orbit coupling rest on a further run, with no atom moved and the spins started along c. All the others leave it out.", "Moments that are too large can reverse the polarisation's sign, as they do in iron.", "The ground state's two gaps alone don't show whether spin–orbit coupling has inverted the bands.", "The magnetic orders were compared without spin–orbit coupling, which is strong on Ir, and can change which is lowest."], "caution": "Some of these results are doubtful; see the notes after them.", "values": {"magnetic_order": "ferrimagnetic", "kind_of_order_is_decided_in_this_method": false, "net_moment_μB_per_formula_unit": 2.01, "magnetisation_T": 0.26, "site_moments_μB": {"Fe": 3.99, "Ir": -1.02, "O": -0.12}, "with_spin_orbit": {"sizes_of_spin_moments_μB": {"Fe": 3.99, "Ir": 0.94}, "net_spin_moment_μB_per_formula_unit": 2.24}, "without_it_on_the_same_k_points": {"sizes_of_spin_moments_μB": {"Fe": 3.99, "Ir": 1.02}, "net_spin_moment_μB_per_formula_unit": 2.02}, "list_of_orders": [{"order": "parallel spins on Fe with Ir opposed", "energy_meV_per_magnetic_atom": 0}, {"order": "spins opposed in none of the Fe–Fe pairs at 4.33 Å and 2/3 at 4.89 Å", "energy_meV_per_magnetic_atom": 4.0}, {"order": "spins opposed in none of the Fe–Fe pairs at 4.33 Å and 1/3 at 4.89 Å", "energy_meV_per_magnetic_atom": 23}, {"order": "spins opposed in all of the Fe–Fe pairs at 4.33 Å and 2/3 at 4.89 Å", "energy_meV_per_magnetic_atom": 30}]}, "structure": {"cell": {"a": 4.893, "c": 8.657}, "sites": [["Fe", "2b", 0, 0, 0], ["Al", "2c", "1/3", "2/3", 0.25], ["Ir", "2d", "2/3", "1/3", 0.25], ["O", "12i", 0.006, 0.3486, 0.131]], "relaxed_in": "r²SCAN+U (U = 2.5 eV on Fe)", "starting_structure": "a calculated one from the Alexandria database"}, "ground_state": {"method": "r²SCAN+U", "program": "dft", "energy_above_hull_meV_per_atom": 78}, "notes_on_the_results": {"notes": ["By their coarse meshes of k-points, the list's energies can be several meV off.", "The polarisation is averaged over about 0.1 eV, and is negative since it favours the minority spin.", "The magnetic order is undecided, since the lowest states are too close to rank with confidence. One of them has opposed spins and no net moment, and the values are for another. Spins are opposed in all of the Fe–Ir pairs at 3.56 Å and in none of the Fe–Fe pairs at 4.33 Å.", "This is the lowest state found from 11 collinear starts. The list's distances and energies, per Fe or Ir atom, are from rougher runs with fewer k-points, on the structure relaxed from parallel spins. With the two compared states relaxed and with the full k-points, the best other state lies within 0.1 meV per Fe or Ir atom of it. The gap depends on the order: in r²SCAN+U and on the same k-points, another state, with opposed spins and no net moment, has a gap of 0.40 eV. The list leaves out further states, from +57 up.", "By our own fit to the orders' energies, the couplings compete. So a non-collinear order, which this search leaves out, may be lower.", "The electrons with a U may settle in several states, and this is the lowest that a search found in this cell.", "It isn't a half-metal: the minority spin has a gap of 1.70 eV, but the bands that touch have opposite spins.", "The crystal comes out as a metal with its U, which suits insulators: a U favours moments, and an order of charges or orbitals that would open a gap can be missed."]}}